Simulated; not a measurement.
{"reaction": "YCp3(thf) → YCp3 + THF", "what": "Loss of thf from tris(cyclopentadienyl)(tetrahydrofuran)yttrium as a neutral molecule, in the gas", "ligands": {"Cp": "cyclopentadienyl", "thf": "tetrahydrofuran"}, "about": "Each species is calculated as one uncharged molecule in vacuum, in its lowest form found, whatever its form in a real solid, liquid or vapour. Molecules are chosen to fill series, and some have never been made.", "series": ["Loss of L from YCp3L as a neutral molecule, in the gas"], "method": {"program": "The DFT code, in Gaussian basis sets, with all electrons and scalar relativity (X2C).", "structures": "Shapes, conformers and spins were searched with the learned potential OrbMol-v2. The lowest few of each spin were then relaxed in PBE0-D3(BJ), which also gave the harmonic vibrations. That used x2c-TZVPPall on C and H, and the energies' basis on other atoms.", "energies": "Single points on those structures, each with a search for lower electronic states, in x2c-TZVPPall (quadruple zeta from K on) with added diffuse functions, and with no counterpoise correction. Open shells are unrestricted, and so is a singlet where that lowers it. Each species has the spin that is lowest in ωB97M-V, which is the main method. ωB97M(2) is a double hybrid.", "thermal_terms": "An ideal gas at 1 bar, of rigid rotors with PBE0-D3(BJ)'s unscaled harmonic vibrations. The entropy of modes under about 100 cm⁻¹ is damped by Grimme's formula. Only one conformer counts, so entropies and free energies of floppy molecules are rough. All the methods share these terms, and the spin–orbit shift.", "charges_and_bond_orders": "Intrinsic charges and spin populations come from the DFT code's own form of intrinsic atomic orbitals, and bond orders are Wiberg–Mayer indices in similar orbitals.", "spin_orbit_coupling": "Its shift is that of self-consistent two-component PBE0, in a triple-zeta basis with spin–orbit core potentials on heavy atoms. A light degenerate radical has its first-order lowering instead, and a free F, Cl or Br atom has its hydride's shift plus that lowering (an atom's from the DFT code's built-in PBE atom)."}, "check_against_measurements": "This reaction counts as unchecked, as the check had too few cases like it. On 25 measured binding enthalpies of neutral ligands (mostly CO on transition metals, and amines and ethers on group 13), ωB97M-V is off by a mean of 13 kJ/mol (12%), and misses the marks that were set beforehand.", "check_of_the_search": "Of 139 random reactions that were searched again, with 2.5 times the effort and other random starts, 0 of 263 species and 2 of 32 saddles came out over 4 kJ/mol lower. The largest fall in a barrier was 41 kJ/mol (13%). The reaction enthalpies moved by a mean of 0.1 kJ/mol (0.04%). That leaves out 1 whose repeat hadn't ended.", "products_less_reactants": {"enthalpy_at_298_K_kJ_per_mol": {"ωB97M-V": 69.5, "PBE0-D3(BJ)": 57.3, "r²SCAN-D4": 62.2, "ωB97M(2)": 67.5}, "agreement": "The 4 values agree on its sign. They span 12 kJ/mol, or 18% of ωB97M-V's.", "its_parts_kJ_per_mol": {"ωB97M-V electronic energy": 76.9, "spin–orbit shift": 0.0, "PBE0-D3(BJ) zero-point energy": -6.5, "heating to 298 K": -0.9}, "PBE0-D3(BJ)_entropy_at_298_K_J_per_mol_K": 170, "ωB97M-V_Gibbs_energy_at_1_bar_kJ_per_mol": {"298 K": 19, "500 K": -16, "700 K": -50}, "D3(BJ)_dispersion's_part_of_PBE0's_value_kJ_per_mol": 30.4}, "the_broken_bond_in_PBE0-D3(BJ)": {"ligand": "thf", "distances_Å": {"Y–O": 2.497}, "bond_order": 0.26, "relaxed_force_constant_N_per_m": 46, "ligand's_intrinsic_charge_e": 0.14, "ligand's_Bader_charge_e": 0.02, "electronic_energy_to_part_the_unrelaxed_fragments_kJ_per_mol": 89, "their_relaxation_afterwards_kJ_per_mol": {"the rest": -23, "the ligand": -1}}, "ceilings_on_the_rate": {"method": "A rough ceiling, as no path was searched: the equilibrium constant, times the rate at which the two products would rejoin if every collision of hard spheres 5 Å across did so, and at most kT/h. A barrier to rejoining, a change of spin or the need to line up makes the real rate lower, perhaps by powers of ten. It's the forward rate alone, in the high-pressure limit, so a small molecule at a reactor's pressure can be far slower, and a surface far faster. The rates aren't checked against measurements, and an error of 10 kJ/mol changes one 8-fold at 300 °C. The methods share their entropies, whose error can be tenfold too, and isn't in the spread.", "200 °C": {"log10_of_the_rate_per_s": {"ωB97M-V": 11.0, "PBE0-D3(BJ)": 12.3, "r²SCAN-D4": 11.8, "ωB97M(2)": 11.2}, "spread_across_methods_in_powers_of_ten": 1.4, "in_ωB97M-V": {"set_by": "the products' parting", "ΔH_kJ_per_mol": 67, "log10_of_the_prefactor_of_exp(−ΔH/RT)_per_s": 18.3}}, "300 °C": {"log10_of_the_rate_per_s": {"ωB97M-V": 12.2, "PBE0-D3(BJ)": 13.1, "r²SCAN-D4": 12.9, "ωB97M(2)": 12.4}, "spread_across_methods_in_powers_of_ten": 0.8, "at the cap that kT/h sets": ["PBE0-D3(BJ)"], "in_ωB97M-V": {"set_by": "the products' parting", "ΔH_kJ_per_mol": 65, "log10_of_the_prefactor_of_exp(−ΔH/RT)_per_s": 18.2}}, "400 °C": {"log10_of_the_rate_per_s": {"ωB97M-V": 13.1, "PBE0-D3(BJ)": 13.1, "r²SCAN-D4": 13.1, "ωB97M(2)": 13.1}, "spread_across_methods_in_powers_of_ten": 0.0, "at the cap that kT/h sets": ["PBE0-D3(BJ)", "r²SCAN-D4", "ωB97M(2)"], "in_ωB97M-V": {"set_by": "the products' parting", "ΔH_kJ_per_mol": 64, "log10_of_the_prefactor_of_exp(−ΔH/RT)_per_s": 18.1}}}, "species": [{"species": "YCp3(thf)", "name": "tris(cyclopentadienyl)(tetrahydrofuran)yttrium", "formula": "C19H23OY", "spin": "singlet", "starts_relaxed": {"by the learned potential": 60, "by DFT, until clearly higher": 2}, "in_PBE0-D3(BJ)": {"bonds_to_the_centre": [{"ligand": "Cp", "count": 1, "binds": "by 5 of its 5 possible donor atoms", "distances_Å": {"Y–C": [2.695, 2.702, 2.702, 2.722, 2.737]}, "sum_of_those_bonds'_orders": 0.95, "ligand's_intrinsic_charge_e": -0.45}, {"ligand": "Cp", "count": 1, "binds": "by 5 of its 5 possible donor atoms", "distances_Å": {"Y–C": [2.678, 2.694, 2.731, 2.735, 2.757]}, "sum_of_those_bonds'_orders": 0.93, "ligand's_intrinsic_charge_e": -0.46}, {"ligand": "Cp", "count": 1, "binds": "by 5 of its 5 possible donor atoms", "distances_Å": {"Y–C": [2.685, 2.688, 2.707, 2.737, 2.738]}, "sum_of_those_bonds'_orders": 0.95, "ligand's_intrinsic_charge_e": -0.45}, {"ligand": "thf", "count": 1, "distances_Å": {"Y–O": 2.497}, "bond_order": 0.26, "relaxed_force_constant_N_per_m": 46, "ligand's_intrinsic_charge_e": 0.14}], "angles_degrees": {"Cp–Y–Cp": [117, 118], "Cp–Y–O": [96, 99, 101]}, "centre's_charge_e": {"intrinsic": 1.21, "Bader": 1.98}, "dipole_moment_D": 5.06, "highest_filled_level_eV": -5.26, "orbital_gap_eV": 4.78, "zero_point_energy_kJ_per_mol": 975.0, "entropy_at_298_K_J_per_mol_K": 612, "strongest_harmonic_infrared_bands_[cm⁻¹,km/mol]": [[260, 63], [780, 147], [791, 322], [797, 195], [1039, 57]], "atoms_Å": "Y 0.000 0.000 0.000; C 2.221 0.492 -1.494; C 1.246 1.333 -2.041; C 0.908 2.300 -1.072; C 1.721 2.082 0.057; C 2.520 0.956 -0.189; H 2.683 -0.341 -2.003; H 0.812 1.240 -3.023; H 0.191 3.099 -1.193; H 1.721 2.675 0.958; H 3.259 0.547 0.483; C -1.502 0.382 2.204; C -0.421 1.278 2.316; C 0.743 0.524 2.579; C 0.382 -0.830 2.601; C -1.006 -0.923 2.365; H -2.531 0.652 2.031; H -0.482 2.354 2.255; H 1.736 0.917 2.728; H 1.048 -1.657 2.799; H -1.592 -1.830 2.353; C -1.732 0.515 -1.986; C -2.532 0.315 -0.845; C -2.476 -1.051 -0.508; C -1.622 -1.685 -1.424; C -1.158 -0.718 -2.340; H -1.588 1.455 -2.496; H -3.119 1.072 -0.345; H -2.994 -1.524 0.312; H -1.401 -2.740 -1.459; H -0.493 -0.900 -3.170; C 2.868 -3.775 0.526; C 1.534 -4.230 1.100; C 0.556 -3.415 0.282; O 1.226 -2.175 -0.015; C 2.623 -2.297 0.308; H 3.066 -4.276 -0.424; H 3.713 -3.956 1.190; H 1.462 -3.968 2.158; H 1.359 -5.300 1.002; H -0.372 -3.186 0.802; H 0.322 -3.909 -0.664; H 3.201 -1.871 -0.509; H 2.819 -1.720 1.216"}}, {"species": "YCp3", "name": "tris(cyclopentadienyl)yttrium", "formula": "C15H15Y", "spin": "singlet", "starts_relaxed": {"by the learned potential": 32, "by DFT, until clearly higher": 1}, "in_PBE0-D3(BJ)": {"bonds_to_the_centre": [{"ligand": "Cp", "count": 3, "binds": "by 5 of its 5 possible donor atoms", "distances_Å": {"Y–C": [2.656, 2.656, 2.673, 2.674, 2.71]}, "sum_of_those_bonds'_orders": 0.99, "ligand's_intrinsic_charge_e": -0.42}], "angles_degrees": {"Cp–Y–Cp": [120]}, "centre's_charge_e": {"intrinsic": 1.26, "Bader": 1.95}, "dipole_moment_D": 0.0, "highest_filled_level_eV": -5.59, "orbital_gap_eV": 4.24, "zero_point_energy_kJ_per_mol": 661.1, "entropy_at_298_K_J_per_mol_K": 484, "strongest_harmonic_infrared_bands_[cm⁻¹,km/mol]": [[229, 22], [281, 79], [793, 476], [804, 174], [1041, 89]], "atoms_Å": "Y 0.000 0.000 0.000; C 0.052 1.535 2.188; C -0.805 2.228 1.315; C -0.048 2.664 0.214; C 1.295 2.279 0.428; C 1.357 1.582 1.646; H -0.228 1.089 3.132; H -1.864 2.375 1.453; H -0.419 3.237 -0.625; H 2.125 2.491 -0.228; H 2.243 1.162 2.096; C -2.144 -0.526 -1.505; C -2.591 0.342 -0.482; C -2.529 -0.355 0.735; C -2.044 -1.657 0.468; C -1.835 -1.766 -0.918; H -2.096 -0.293 -2.560; H -2.926 1.358 -0.619; H -2.809 0.028 1.704; H -1.906 -2.444 1.195; H -1.474 -2.639 -1.436; C 1.263 -2.271 -0.556; C 2.141 -1.571 0.303; C 2.639 -0.459 -0.398; C 2.040 -0.441 -1.670; C 1.200 -1.574 -1.773; H 0.740 -3.185 -0.316; H 2.419 -1.867 1.305; H 3.338 0.268 -0.017; H 2.227 0.284 -2.449; H 0.621 -1.854 -2.639"}}, {"species": "THF", "name": "tetrahydrofuran", "formula": "C4H8O", "smiles": "C1CCOC1", "spin": "singlet"}], "run_times": ["search over shapes, conformers and spins, with the learned potential OrbMol-v2, 3 runs (13 to 44 atoms): 16 to 740 s each on 4 vCPUs (AMD EPYC).", "PBE0-D3(BJ) relaxations and vibrations, in the DFT code (44 atoms): 636 s on 32 vCPUs (AMD EPYC).", "single points in four functionals, with PBE0's charges and bond orders, in the DFT code (44 atoms): 335 s on 32 vCPUs (AMD EPYC).", "PBE0-D3(BJ) relaxations and vibrations, in the DFT code (31 atoms): 228 s on 16 vCPUs (AMD EPYC).", "single points in four functionals, with PBE0's charges and bond orders, in the DFT code (31 atoms): 197 s on 16 vCPUs (AMD EPYC).", "PBE0-D3(BJ) relaxations and vibrations, in the DFT code (13 atoms): 22 s on 4 vCPUs (AMD EPYC).", "single points in four functionals, with PBE0's charges and bond orders, in the DFT code (13 atoms): 46 s on 4 vCPUs (AMD EPYC).", "PBE0 single points without and with spin–orbit coupling, in the DFT code, 2 runs (31 to 44 atoms): 23 to 69 s each on 16 vCPUs (AMD EPYC).", "PBE0 single points without and with spin–orbit coupling, in the DFT code (13 atoms): 5 s on 4 vCPUs (AMD EPYC).", "PBE0-D3(BJ) single points of the two unrelaxed fragments, in the DFT code (31 atoms): 35 s on 16 vCPUs (Intel Xeon)."]}